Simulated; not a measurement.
{"formula": "Y3NiPd", "space_group": "C2/m", "property": "magnetic ground state among collinear orders", "method": {"name": "r²SCAN", "program": "dft", "known_error": "On metals of V to Ni other than oxides and halides in our tests, it told rightly whether a magnet has a net moment or is an antiferromagnet in 82 of 96, made strong magnets' net moments 14% too large on average, and gave moments to 13 of 22 that have no magnetic order. Its competing phases and elements may have used any of our builds. Put on one zero, their energies agreed within 0.13 meV per atom in nine of ten, but about one magnetic run in fifty ended in another state."}, "values": {"magnetic_order": "none", "kind_of_order_is_decided_in_this_method": true, "net_moment_μB_per_formula_unit": 0.0}, "structure": {"cell": {"a": 10.138, "b": 6.454, "c": 7.891, "beta": 113.08}, "sites": [["Y", "4i", 0.0093, 0, 0.2334], ["Y", "4i", 0.3025, 0, 0.6606], ["Y", "4i", 0.3173, 0, 0.1496], ["Ni", "4g", 0, 0.3138, 0], ["Pd", "4h", 0, 0.2861, 0.5]], "relaxed_in": "r²SCAN", "starting_structure": "a calculated one from the Alexandria database"}, "ground_state": {"method": "r²SCAN", "program": "dft", "energy_above_hull_meV_per_atom": 73}, "notes_on_the_results": {"notes": ["No lower state came from starting with parallel or opposed spins."]}}